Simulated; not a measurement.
{"material": "amorphous In₇₀Sn₃₀ oxide", "family": "amorphous oxide semiconductors", "design": {"base": "In", "second": "Sn", "second_percent": 30, "third": null, "third_percent": 0, "fourth": null, "fourth_percent": 0}, "nominal_atomic_percent": {"In": 26.42, "O": 62.26, "Sn": 11.32}, "method": "One cell of this glass, which learned potentials quenched from the melt and DFT then relaxed. One cell's values scatter about the glass's. Springs kept the hot anions from pairing. So fast a quench leaves more disorder than a real glass has, and the composition may really crystallise or unmix. VASP then calculated the cells in r²SCAN+rVV10 at one k-point, without spin. A cell counts as relaxed if no force is over 0.15 eV/Å. A learned potential proposes how the ions follow a strain or a field, and directions in which it slides are pinned. That can leave one cell's modulus a fifth too high. The moduli are Voigt's averages, an upper bound. Neighbours are counted within 1.32 times the cation's usual distance to its three nearest anions, and their means are over the cations. The mean bond length averages each kind of bond's median. The formation energy is from the elements' crystals and molecules, whose runs had their own cutoff and k-meshes, with no correction. The electrons' responses are plain r²SCAN's. ε∞ is from our DFT code, by perturbation theory on a 3×3×3 mesh, with the cells as VASP had relaxed them. The ions' part of κ is VASP's, with Born charges from a finite field at one k-point. The spectrum is VASP's, of independent electrons on a 3×3×3 mesh, with the empty bands raised by HSE06's shift. Tauc's line is fitted where α is 30,000 to 200,000 per cm, and no gap is given where it ends well below the cells' lowest transitions. The index is at 633 nm, from our DFT code's ε∞, with that spectrum's dispersion.", "check_against_measurements": {"summary": "Against measurements on dense films and bulk glasses of oxides and oxynitrides, this method's mean error, and its root-mean-square error in a change, were: density 1% low and 5% (45 cases); Young's modulus 18% low and 21% (29 cases); index 1% high and 3% (34 cases); dielectric constant κ 3% low and 37% (76 cases); Tauc gap 13% low and 23% (31 cases, and 1 with no value). Over amorphous materials of all sorts, they were 1% high and 2% for 50 bond lengths, and 1% high and 13% for 53 coordination numbers. No formation energy or thermal conductivity was compared. Those cases had ε∞ from VASP's finite field at one k-point, so the index and κ with our DFT code's ε∞ haven't been compared with measurements.", "properties": {"density": {"bar": "met", "least_change_taken_as_resolved": "12%"}, "Young's modulus": {"bar": "missed, with an error in a change of 21% (23% among films), against a bar of 11% and 64% for predicting no change", "least_change_taken_as_resolved": "26%"}, "refractive index": {"bar": "missed, with an error in a change of 4.1% among films, against a bar of 3.5% and 19% for predicting no change", "least_change_taken_as_resolved": "7%"}, "dielectric constant κ": {"bar": "missed, with an error in a change of 37% (45% among films), against a bar of 15% and 90% for predicting no change", "least_change_taken_as_resolved": "57%"}, "mean bond length": {"bar": "missed, with an error in a change of 2.7% among films, against a bar of 2% and 22% for predicting no change", "least_change_taken_as_resolved": "4%"}, "mean coordination number": {"bar": "missed, with an error in a change of 13% (15% among films), against a bar of 10% and 69% for predicting no change", "least_change_taken_as_resolved": "17%"}}}, "atoms_in_the_cell": {"In": 26, "O": 61, "Sn": 11}, "density_g_per_cm3": 6.709, "youngs_modulus_gpa": 107.247, "mean_coordination": 5.595, "mean_bond_length_angstrom": 2.116, "formation_energy_ev_per_atom": -1.776, "static_dielectric_constant": 14.924, "refractive_index": 2.161, "bulk_modulus_gpa": 103.035, "shear_modulus_gpa": 40.424, "electronic_dielectric_constant": 4.387, "hse06_gap_between_levels_at_gamma_ev": 2.231, "failures": [], "structure_from_the_learned_potential": {"cubic_cell_side_angstrom": 10.946, "positions_angstrom": {"In": [[1.858, 8.281, 6.082], [8.765, 5.064, 2.838], [5.342, 1.735, 1.201], [3.438, 0.011, 4.137], [0.407, 5.858, 0.727], [6.622, 5.061, 6.233], [6.913, 6.114, 10.64], [10.043, 4.894, 5.84], [0.191, 3.05, 3.342], [3.741, 7.611, 8.72], [9.109, 3.683, 8.818], [4.363, 2.809, 6.477], [4.734, 9.611, 0.805], [1.356, 3.975, 9.13], [4.935, 8.338, 5.626], [3.618, 10.864, 8.589], [8.611, 8.62, 0.781], [1.977, 1.149, 1.126], [6.738, 0.682, 6.5], [9.093, 8.184, 4.55], [1.262, 2.015, 6.441], [6.294, 6.872, 2.865], [3.636, 3.821, 3.336], [10.363, 10.196, 6.643], [8.776, 1.592, 1.172], [1.42, 8.684, 0.344]], "O": [[1.703, 6.561, 4.711], [1.337, 2.328, 10.45], [4.828, 10.769, 2.631], [6.542, 8.948, 1.682], [9.602, 6.259, 4.377], [0.615, 5.658, 7.263], [7.405, 4.278, 9.865], [3.829, 0.605, 0.261], [0.086, 9.103, 4.861], [1.775, 10.664, 2.733], [2.986, 8.961, 4.481], [9.443, 1.974, 10.18], [3.923, 4.463, 5.227], [0.893, 3.811, 5.222], [9.218, 3.411, 4.322], [6.996, 8.383, 4.226], [6.252, 7.213, 6.905], [6.326, 2.695, 5.618], [7.603, 1.972, 8.098], [1.679, 0.555, 8.01], [3.281, 6.759, 6.88], [2.146, 2.564, 2.677], [0.012, 0.771, 5.256], [3.06, 1.542, 5.424], [10.494, 1.298, 2.335], [8.462, 4.485, 7.018], [10.885, 2.676, 8.043], [10.568, 4.469, 1.95], [10.401, 7.736, 10.73], [3.63, 9.247, 7.173], [6.926, 5.144, 4.141], [8.539, 9.256, 6.292], [1.801, 7.49, 9.58], [4.563, 7.062, 3.959], [0.935, 10.634, 10.865], [6.925, 10.196, 8.173], [8.143, 6.652, 1.544], [9.779, 10.871, 8.49], [9.144, 6.992, 7.854], [5.687, 5.607, 1.334], [7.876, 3.322, 2.01], [2.131, 5.079, 10.675], [9.263, 9.516, 2.823], [8.664, 10.581, 0.145], [10.56, 5.152, 9.709], [3.042, 5.431, 2.199], [7.454, 7.972, 9.91], [5.438, 10.41, 5.206], [5.282, 2.698, 3.011], [0.514, 8.671, 7.559], [0.943, 7.452, 2.033], [7.787, 0.665, 4.649], [3.312, 8.212, 1.329], [4.849, 6.297, 9.861], [4.93, 1.442, 8.009], [2.536, 3.604, 7.437], [4.656, 3.381, 10.755], [4.288, 9.326, 9.767], [5.4, 4.21, 7.725], [6.605, 1.492, 10.484], [7.122, 0.919, 2.249]], "Sn": [[10.872, 10.605, 3.483], [2.719, 7.319, 3.095], [10.901, 7.075, 8.742], [3.984, 5.233, 0.365], [7.662, 8.283, 7.894], [0.256, 0.996, 9.433], [2.278, 5.21, 6.112], [7.258, 2.583, 3.823], [6.71, 10.255, 3.416], [5.973, 2.967, 9.194], [8.015, 0.452, 9.405]]}}, "structure_relaxed_by_dft": {"cubic_cell_side_angstrom": 10.924, "positions_angstrom": {"In": [[1.851, 8.275, 6.079], [8.748, 5.049, 2.841], [5.319, 1.714, 1.203], [3.436, 0.019, 4.113], [0.385, 5.846, 0.733], [6.59, 5.067, 6.222], [6.899, 6.096, 10.627], [10.027, 4.88, 5.841], [0.2, 3.025, 3.346], [3.755, 7.585, 8.695], [9.081, 3.676, 8.792], [4.357, 2.8, 6.471], [4.737, 9.571, 0.794], [1.346, 3.986, 9.106], [4.919, 8.33, 5.615], [3.606, 10.841, 8.598], [8.599, 8.601, 0.779], [1.966, 1.148, 1.11], [6.736, 0.668, 6.486], [9.073, 8.163, 4.557], [1.265, 2.018, 6.423], [6.28, 6.855, 2.865], [3.632, 3.809, 3.34], [10.338, 10.197, 6.624], [8.758, 1.6, 1.167], [1.425, 8.674, 0.344]], "O": [[1.689, 6.55, 4.706], [1.349, 2.332, 10.412], [4.824, 10.729, 2.609], [6.541, 8.909, 1.68], [9.592, 6.245, 4.375], [0.623, 5.652, 7.261], [7.386, 4.265, 9.848], [3.81, 0.587, 0.235], [0.082, 9.089, 4.854], [1.768, 10.617, 2.698], [2.959, 8.955, 4.461], [9.428, 1.979, 10.157], [3.941, 4.466, 5.224], [0.909, 3.813, 5.206], [9.207, 3.389, 4.324], [6.977, 8.355, 4.234], [6.226, 7.206, 6.91], [6.313, 2.668, 5.61], [7.59, 1.967, 8.078], [1.667, 0.547, 7.98], [3.292, 6.751, 6.854], [2.15, 2.544, 2.669], [0.02, 0.787, 5.218], [3.054, 1.558, 5.391], [10.485, 1.289, 2.31], [8.43, 4.487, 7.0], [10.854, 2.679, 8.005], [10.555, 4.45, 1.964], [10.38, 7.737, 10.7], [3.611, 9.248, 7.152], [6.908, 5.135, 4.138], [8.508, 9.258, 6.285], [1.811, 7.492, 9.549], [4.549, 7.057, 3.951], [0.936, 10.616, 10.817], [6.899, 10.175, 8.166], [8.146, 6.63, 1.539], [9.753, 10.841, 8.477], [9.129, 6.982, 7.814], [5.672, 5.595, 1.343], [7.85, 3.32, 2.006], [2.116, 5.084, 10.658], [9.223, 9.502, 2.821], [8.643, 10.56, 0.152], [10.518, 5.148, 9.693], [3.028, 5.421, 2.209], [7.45, 7.953, 9.891], [5.429, 10.4, 5.191], [5.267, 2.669, 3.021], [0.49, 8.66, 7.543], [0.929, 7.449, 2.031], [7.803, 0.65, 4.644], [3.318, 8.17, 1.317], [4.846, 6.264, 9.839], [4.908, 1.443, 8.014], [2.538, 3.596, 7.424], [4.64, 3.372, 10.753], [4.324, 9.288, 9.737], [5.389, 4.204, 7.717], [6.584, 1.479, 10.47], [7.112, 0.914, 2.245]], "Sn": [[10.85, 10.577, 3.463], [2.701, 7.311, 3.091], [10.879, 7.07, 8.728], [3.966, 5.227, 0.376], [7.645, 8.269, 7.881], [0.252, 1.006, 9.403], [2.283, 5.205, 6.099], [7.248, 2.572, 3.821], [6.718, 10.226, 3.408], [5.95, 2.959, 9.186], [7.995, 0.452, 9.39]]}}, "run_times": ["r²SCAN response to a field in our DFT code, 4 runs (98 atoms): 30 to 32 s each on one H100."]}